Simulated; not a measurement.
{"formula": "Sr2Ir2In3", "space_group": "C2/m", "property": "Mössbauer parameters", "of": {"nucleus": "193Ir"}, "method": {"name": "r²SCAN", "program": "dft", "known_error": "These runs use's own PAW data, which differ from the ground state's."}, "notes": ["Spin–orbit coupling is left out, which can move the gradients at and beside Ir and In. In our tests it moved some heavy elements' by next to nothing, and Bi's in Bi₂Se₃ by over half.", "Where the asymmetry is near 1, the signs and Vzz's axis say little."], "values": {"sites": {"Ir": {"isomer_shift_mm_per_s": 0.02, "quadrupole_splitting_mm_per_s": -3.63, "Vzz_1e21_V_per_m2": -21.0, "asymmetry": 0.88, "Vzz_axis": "at 54° to its shortest bond (to In)"}}}, "structure": {"cell": {"a": 11.071, "b": 4.327, "c": 7.882, "beta": 115.87}, "sites": [["Sr", "4i", 0.3538, 0, 0.2221], ["Ir", "4i", 0.3732, 0, 0.7942], ["In", "2a", 0, 0, 0], ["In", "4i", 0.1426, 0, 0.4448]], "relaxed_in": "r²SCAN", "starting_structure": "a calculated one from the Open Quantum Materials Database"}, "ground_state": {"method": "r²SCAN", "program": "dft", "energy_above_hull_meV_per_atom": 33, "magnetic_order": "none"}, "notes_on_the_results": {"notes": ["The parameters are for atoms at rest. Velocities are for the γ ray of 73 keV. The splitting has the sign of eQVzz, for the ground level's tabulated quadrupole moment Q of +751 mb (Stone, IAEA, INDC(NDS)-0833, 2021).", "By Löwdin's projections in the DFT code, Ir's d orbitals hold 8.26 electrons, and dxy + dx²−y² − (dxz + dyz)/2 − dz² is +0.10, with z along the axis of Vzz. These counts move charge from anions to cations, so they compare only between sites with like neighbours, and to about 0.03 electron. A positive imbalance makes Vzz more positive, but uneven p orbitals, which aren't counted, often outweigh it.", "The isomer shift is against Ir metal, from the density at the nucleus by a straight line that is fitted to the measured shifts of 7 sites. So few sites make the known error itself unsure, and five of them are complex ions, which we calculated in salts of our own choice."]}, "run_times": {"this_property": ["r²SCAN single point with electric field gradients (7 atoms, 2,700 k-points): 59 s on 16 vCPUs (Intel Xeon).", "r²SCAN single point with electric field gradients on a coarser k-mesh as a check (7 atoms, 1,152 k-points): 2.0 min on 4 vCPUs (Intel Xeon).", "r²SCAN single point (7 atoms, 525 k-points): 13 s on 16 vCPUs (Intel Xeon).", "Together these used 27 vCPU-minutes."]}}